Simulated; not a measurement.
{"formula": "CsReF8", "space_group": "P4/nmm", "property": "lattice thermal conductivity", "of": {"temperature_K": 300}, "method": {"name": "the phonons' Boltzmann equation with three-phonon, four-phonon and isotope scattering, and wave-like tunnelling between branches, on forces from r²SCAN", "program": "The DFT code, phono3py 4.13 and FourPhonon 1.3, with our own scripts for the force constants", "known_error": "In our tests near 300 K, some in PBEsol, crystals that were too anharmonic for this method or had imaginary modes came out at 0.3 to 4 times the measured value."}, "notes": ["The crystal is taken as perfectly ordered, and any mixing of its elements on one kind of site, as in a solid solution, would usually lower the conductivity, and greatly if their masses differ widely.", "An element's sites are numbered in the order in which the structure lists them.", "Wavevectors q are in the reciprocal axes of the conventional cell.", "The values leave out spin–orbit coupling.", "The remaining notes are on the crystal's structure and ground state.", "The gap of a halide in r²SCAN is typically 25 to 35% too narrow, by our tests."], "caution": "Some of these results are doubtful; see the notes after them.", "values": {"conductivity_W_per_m_K": null}, "structure": {"origin_choice": 2, "cell": {"a": 7.871, "c": 5.106}, "sites": [["Cs", "2a", 0.75, 0.25, 0], ["Re", "2c", 0.25, 0.25, 0.3856], ["F", "8i", 0.25, 0.0467, 0.583], ["F", "8j", 0.1068, 0.1068, 0.1816]], "relaxed_in": "r²SCAN", "starting_structure": "a calculated one from the Materials Project"}, "ground_state": {"method": "r²SCAN", "program": "dft", "energy_above_hull_meV_per_atom": 0, "magnetic_order": "none"}, "notes_on_the_results": {"notes": ["The conductivity isn't settled, since at 300 K the calculated widths of its phonons are on average 60.0% of their frequencies, counting none as over 100%, and we trust this perturbation theory only up to 8%. Without four-phonon scattering, whose calculated rates are unsure once they are so high, the mean width would be 11.4%. The fitted force constants give no imaginary phonon.", "The solution itself came to 2.26 W/(m K), as a mean over directions. That and the figures below may be far off, and count as no values. In our tests, crystals that were too anharmonic mostly came out at 0.4 to 0.9 times their measured conductivities, but CuI at 4 times. The force constants were fitted to the forces in 64 randomly displaced supercells, with Born charges found by perturbation theory with r²SCAN.", "By direction, the solution came to 2.38 W/(m K) in the plane of a and b, and 2.02 along c.", "The heat capacity is 2.08 MJ/(m³ K). In displacements as large as classical thermal motion's, the cubic forces are 15% of the harmonic ones. The strongest bonds set that figure, which says little of a loosely held atom. Over all the modes, most of which carry little heat, the phonons' widths are on average 60.0% of their frequencies, and would be 11.4% without four-phonon scattering. Four-phonon collisions make 70% of the scattering of those that carry the heat.", "Half of the heat is carried by phonons below 327 cm⁻¹, and nine tenths below 542, in a spectrum that reaches 682 and whose widest gap runs from 97 to 245. Half is carried by free paths of over 0.14 nm, in modes that hold 3.0% of the heat capacity. Half is carried by phonons that are faster than 0.85 km/s, and half by those that live longer than 0.17 ps. These medians follow whichever modes still carry the heat, so more scattering can raise them.", "By frequency, 79% of the heat is carried below 400 cm⁻¹, and from there, in steps of 100 cm⁻¹, the shares are 10, 3 and 8%. By branch, counted from the lowest at each wavevector, the first 6 carry 1, 1, 0, 0, 1 and 1%, and the other 54 together 96%.", "These are the 8 modes with the largest shares of the heat on this mesh of 441 wavevectors, each with its number of equivalent wavevectors, its frequency, speed and lifetime, and their joint share: branch 29 at q = (3/7, 3/7, 2/9), ×8, 321 cm⁻¹, 1.1 km/s, 0.74 ps, 1.9%; branch 30 at q = (3/7, 2/7, 1/3), ×16, 330 cm⁻¹, 0.86 km/s, 0.59 ps, 1.8%; branch 30 at q = (2/7, 1/7, 1/3), ×16, 333 cm⁻¹, 0.80 km/s, 0.63 ps, 1.6%; branch 29 at q = (2/7, 1/7, 2/9), ×16, 320 cm⁻¹, 1.0 km/s, 0.36 ps, 1.6%; branch 30 at q = (3/7, 1/7, 2/9), ×16, 324 cm⁻¹, 1.2 km/s, 0.27 ps, 1.5%; branch 30 at q = (3/7, 1/7, 1/3), ×16, 330 cm⁻¹, 0.85 km/s, 0.50 ps, 1.5%; branch 29 at q = (1/7, 1/7, 2/9), ×8, 320 cm⁻¹, 1.0 km/s, 0.69 ps, 1.5%; branch 30 at q = (2/7, 1/7, 2/9), ×16, 327 cm⁻¹, 1.3 km/s, 0.22 ps, 1.4%. The modes nearest Γ also stand for the longer waves that the mesh misses, so their shares, and those of the lowest frequencies, depend on the mesh. The four-phonon rates are sampled at random, so the lifetime and share of a mode that is scattered mostly that way can be far off.", "It would be 7% higher without four-phonon scattering, the same with one isotope of each element, and the same by relaxation times. Tunnelling between modes gives 100% of it, or 2.2 W/(m K), which is left out of the shares of the heat above. In grains of 100 nm, whose walls scatter every phonon, it is 2.26 W/(m K), or 100% as much. That includes 2.2 W/(m K) of tunnelling, which was calculated again with the walls' scattering added to the modes' widths. Of the heat in those grains, tunnelling aside, half is carried below 327 cm⁻¹ and nine tenths below 542, and the lowest three branches carry 2%. With tunnelling, the conductivity within such a grain is 2.38 W/(m K) along a, 2.38 along b and 2.02 along c. Tunnelling isn't calculated again for the mean values without four-phonon scattering and with one isotope of each element, but is held at 2.2 W/(m K).", "By the fitted force constants, the lowest optical mode at Γ is 14 cm⁻¹, with 88% of its kinetic energy on F (54% on F1 and 34% on F2) and 10% on Cs; and the lowest mode of the waves that double the cell, at M, is 9 cm⁻¹, with 79% of its kinetic energy on F (59% on F1 and 20% on F2) and 14% on Re. Under 40 cm⁻¹ the fit can be off by tens of cm⁻¹, and can hide a weak instability. A mode can be low because its atoms are heavy, so these shares needn't show which atom is held most loosely.", "At 300 K its phonons are strongly damped. Heat then also shifts their frequencies, which is left out, and can change the value by a third or more.", "In its harmonic spectrum, by frozen waves, a mode at Γ or on the zone's boundary is too soft, beside the calculation's noise, to be sure of its frequency or that it's real."]}, "run_times": {"this_property": ["Drawing of randomly displaced supercells: 2 s on 4 vCPUs (AMD EPYC).", "r²SCAN single point, 58 runs: from 7 s (100 atoms, 2 k-points) to 25 s (100 atoms, 2×2×2 k-mesh) on 16 vCPUs, summing to 11 min.", "r²SCAN single point, 10 runs: from 10 s to 24 s (both of those: 60 atoms, 4 k-points) on 4 vCPUs (AMD EPYC), summing to 3.2 min.", "r²SCAN DFPT permittivity and Born charges with their ground state (20 atoms, 48 k-points, further k-points of its own for the field's response): 15 s on 16 vCPUs (AMD EPYC).", "phono3py and FourPhonon, phonon Boltzmann transport with three-phonon scattering and randomly sampled four-phonon processes, after a fit of force constants to given forces (20 atoms, 441 three-phonon q-points): 3.4 min on 16 vCPUs (AMD EPYC).", "Together these used 4.2 vCPU-hours."]}}